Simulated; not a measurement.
{"formula": "CaLa2Au", "space_group": "P4mm", "property": "electric field gradients and quadrupole couplings", "method": {"name": "r²SCAN", "program": "dft", "known_error": "These runs use the DFT code's usual PAW data, as the ground state did."}, "notes": ["The gradients are for atoms at rest. Vzz is the tensor's principal value of largest size. A coupling is the size of eQVzz/h, for the isotope's tabulated quadrupole moment Q (Stone, IAEA, INDC(NDS)-0833, 2021). A site's number counts its element's sites in the structure's order.", "Spin–orbit coupling is left out, which can move the gradients at and beside Au. In our tests it moved some heavy elements' by next to nothing, and Bi's in Bi₂Se₃ by over half.", "The gradients are those of the magnetic state, whose order, uneven filling of the orbitals or slight distortion can give a site a gradient or an asymmetry that the structure's symmetry forbids. Where it makes a site's atoms differ, the largest is given. An NQR line leaves out the hyperfine field of that order, which would split it.", "The remaining notes are on the crystal's structure and ground state.", "r²SCAN can give a metal moments that are too large, or that the real one lacks, and can choose the wrong order."], "caution": "Some of these results are doubtful; see the notes after them.", "structure": {"cell": {"a": 3.738, "c": 9.264}, "sites": [["Ca", "1a", 0, 0, 0], ["La", "1a", 0, 0, 0.3859], ["La", "1b", 0.5, 0.5, 0.6727], ["Au", "1b", 0.5, 0.5, 0.1892]], "relaxed_in": "r²SCAN", "starting_structure": "a calculated one from the Alexandria database"}, "values": {"sites": {"Ca": {"Vzz_1e21_V_per_m2": 0.24, "asymmetry": 0.23, "isotope": "43Ca", "quadrupole_coupling_size_MHz": 0.235, "highest_NQR_line_MHz": 0.05}, "La1": {"Vzz_1e21_V_per_m2": 1.1, "asymmetry": 0.29, "isotope": "139La", "quadrupole_coupling_size_MHz": 5.5, "highest_NQR_line_MHz": 1.17}, "La2": {"Vzz_1e21_V_per_m2": -1.45, "asymmetry": 0.3, "isotope": "139La", "quadrupole_coupling_size_MHz": 7.24, "highest_NQR_line_MHz": 1.54}, "Au": {"Vzz_1e21_V_per_m2": -8.92, "asymmetry": 0.0, "Vzz_axis": "at 62° to its shortest bond (to Ca)", "isotope": "197Au", "quadrupole_coupling_size_MHz": 118, "highest_NQR_line_MHz": 59.0}}}, "ground_state": {"method": "r²SCAN", "program": "dft", "energy_above_hull_meV_per_atom": 77, "magnetic_order": "antiferromagnetic"}, "notes_on_the_results": {"notes": ["The gradient at Au is less sure than the known error says. Those of linear gold(I) were 11 to 38% too small, and those of square-planar gold(III) up to 1.9 mm/s off, most of all where the measured one is near zero.", "At Ca, La1 and La2, a coarser mesh of k-points may change the gradient by up to a quarter, or by 0.04 × 10²¹ V/m² where it is small.", "The remaining notes are on the crystal's structure and ground state.", "In its magnetic order, a distortion strains the crystal by up to 0.3% and shifts atoms by up to 0.02 Å, which is averaged out in the structure that is given."]}, "run_times": {"this_property": ["r²SCAN single point with electric field gradients (8 atoms, 1,512 k-points, spin-polarised): 5.1 min on 16 vCPUs (Intel Xeon).", "r²SCAN single point with electric field gradients on a coarser k-mesh as a check (8 atoms, 720 k-points, spin-polarised): 3.2 min on 16 vCPUs (Intel Xeon).", "Together these used 2.2 vCPU-hours."]}}